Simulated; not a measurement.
{"fragment": "cyclo[CCHCHCHCHCH]", "formula": "C6H5", "face": "CsCl-type RuSi(110)", "about": "Part of a network of reactions for the thermal atomic layer deposition of RuSi on itself. The slab was cut from the crystal at rev-vdW-DF2's lattice (a = 2.931 Å), and is 6.3 Å thick, with its lowest 50% of atoms held and Ru and Si outermost. In rev-vdW-DF2 it had the lowest surface energy of 8 endings of 5 low-index faces that aren't polar, each in its smallest cell, at chemical potentials midway between those of the film's equilibria with its two neighbouring solids. In rev-vdW-DF2's tests of this slab with Cl, CO and an adatom, a finer k-mesh than the energies' moved an energy of adsorption by up to 0.03 eV (1.5%), a wider cell (where the site was the same) by 0.02 eV (1.1%), and more held layers by 0.04 eV (2.2%), where the percentages are of those energies' mean size. The film is taken to be this form of the crystal, though it may grow in another, or be amorphous.", "method": "Plane-wave PAW DFT. rev-vdW-DF2 made the structures and vibrations, from starts that learned potentials proposed, and r²SCAN+rVV10, optB88-vdW and RPBE are single points on those structures. optB88-vdW is close kin to rev-vdW-DF2, so their agreement shows little, and RPBE has no dispersion, so it binds large fragments too weakly. A star marks what is adsorbed. Each fragment is alone in its cell on a clean face, where a film that grows is crowded and rough. Energies are electronic, with no zero-point energy unless they say so. The slab is Ru32Si32, with its lowest 32 atoms held, in a cell of 0.97 nm² by 25 Å, with a dipole correction. Its k-mesh is 2×2 shifted for structures and 3×3 for energies, which are extrapolated from a Gaussian smearing of 0.2 eV. Each energy had a search for lower electronic states. rev-vdW-DF2's also tested for a magnet, and the other methods have spin only where it found one. Free molecules and solids were relaxed in rev-vdW-DF2 too, in cells and meshes of their own, and each method has one cutoff for them and the slab. Atoms count as bonded within 1.22 times the sum of their covalent radii plus 0.1 Å, and hollows of different stacking aren't told apart. Wavenumbers are with the slab held still, so by the reduced mass the stretch of a bond to one of its atoms is too low, by up to about half where that atom is much the lighter.", "search": "The learned potential PET-MAD relaxed 112 starts, which were made by docking it at random sites. It then tried 96 changes to the lowest. Another learned potential relaxed 144 more starts. DFT relaxed 5 of the proposed structures.", "known_errors": ["Against 9 binding energies of H, O and small molecules on Ru, Rh and Ir, derived from measurements, the mean absolute error was 0.33 eV (29% of the mean size) in rev-vdW-DF2, 0.49 (43%) in r²SCAN+rVV10, 0.33 (29%) in optB88-vdW and 0.29 (25%) in RPBE. In rev-vdW-DF2, all of them were too strong. RPBE's error is mostly that of NH₃ and two alkanes, which it binds too weakly or not at all. In rev-vdW-DF2, 7 differences between them of over 0.2 eV (0.61 on average) were 25% off, and 100% had the right sign. So rev-vdW-DF2 missed our pass mark (0.2 eV and 25%, with differences under 50% off and 85% right in sign). Trends between faces are barely tested. No measured case had a halogen, a precursor or a large ligand, or was on Mo or a compound.", "A random 75 early fragments were searched again, about three times as hard and from another seed. In rev-vdW-DF2 that found a state over 0.1 eV lower (3% of a mean formation energy) in 6 of them, by at most 0.8 eV. The larger ones among them had had about 50 to 65 starts on PET-MAD, where later ones have 112."], "formation_energy_eV": {"reaction": "6 CH4(g) → cyclo[CCHCHCHCHCH]* + 9.5 H2(g)", "rev-vdW-DF2": 6.2, "r²SCAN+rVV10": 7.02, "optB88-vdW": 6.17, "RPBE": 8.15, "range": "1.98 eV, 29% of their mean size (0.85 eV without RPBE)", "signs": "agree"}, "in_rev-vdW-DF2": {"bonded": "C to 1 Si; C to 1 Ru (×2)", "bonds_to_the_slab_Å": {"C1–Si(s)": [1.89], "C2–Ru(s)": [2.31], "C10–Ru(s)": [2.31]}, "own_bonds_Å": {"C1–C2": 1.45, "C2–C4": 1.41, "C4–C6": 1.4, "C6–C8": 1.4, "C1–C10": 1.45, "C8–C10": 1.41}, "bader_charge_e": -0.79, "bader_charges_e": {"C1": -0.75, "C2": -0.1, "C4": -0.02, "C6": -0.01, "C8": -0.02, "C10": -0.1}, "work_function_eV": {"clean": 5.14, "with_it": 4.35}, "d_band_centre_of_the_bonded_atoms_when_clean_eV": -1.33, "largest_move_of_a_slab_atom_Å": 0.35, "poses_and_their_eV_above_it_on_the_structures_mesh": [["C to 1 Si; C to 1 Ru (×2)", 0.0], ["C to 1 Ru", 0.43], ["C to 2 Ru and 1 Si; C to 1 Ru (×4); C to 1 Si", 0.46], ["C to 1 Ru", 0.49], ["C to 1 Si; C to 1 Ru", 0.55]], "structure_Å": "C1 0.00 0.00 1.67; C2 -0.24 -1.34 2.15; H3 -1.27 -1.70 2.22; C4 0.75 -2.02 2.90; H5 0.53 -3.03 3.26; C6 1.96 -1.41 3.23; H7 2.72 -1.95 3.78; C8 2.15 -0.06 2.90; H9 3.03 0.47 3.26; C10 1.19 0.66 2.16; H11 1.21 1.75 2.22; Si(s) -1.03 0.73 0.26; Ru(s) 0.08 -1.85 -0.08; Ru(s) 1.77 0.53 -0.08"}, "run_times": ["a search for a fragment's poses with the learned potential PET-MAD (75 atoms): 730 s on 16 vCPUs (AMD EPYC).", "relaxations with a learned potential, and not DFT (75 atoms): 22 s on one shared H100.", "rev-vdW-DF2 relaxation of a slab, 6 runs (64 to 75 atoms): 22 to 287 s each on 16 vCPUs (AMD EPYC).", "rev-vdW-DF2 single point on a slab, with a search for lower electronic states, 3 runs (64 to 75 atoms): 13 to 190 s each on 16 vCPUs (AMD EPYC).", "r²SCAN+rVV10 single point on a slab, with a search for lower electronic states, 2 runs (64 to 75 atoms): 79 to 159 s each on 16 vCPUs (AMD EPYC).", "optB88-vdW single point on a slab, with a search for lower electronic states, 2 runs (64 to 75 atoms): 22 to 45 s each on 16 vCPUs (AMD EPYC).", "RPBE single point on a slab, with a search for lower electronic states, 2 runs (64 to 75 atoms): 18 to 19 s each on 16 vCPUs (AMD EPYC).", "rev-vdW-DF2 force constants of an adsorbate by finite differences in the DFT code, 2 runs (75 atoms): 264 to 334 s each on 16 vCPUs (AMD EPYC)."]}